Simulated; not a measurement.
{"formula": "CoVAsO6", "space_group": "P-31c", "property": "orbital make-up of the electronic states", "method": {"name": "r²SCAN+U (U = 2.3 eV on Co and 1 eV on V), with Löwdin's projections of the states", "program": "our DFT code", "known_error": "In our tests on eleven compounds of Cr to Ni, VASP's U, which acts on other orbitals than our DFT code's, gave the d states 1 to 9 points more of the valence edge, in one made the lowest empty state another band's, and moved the d states' centre up by up to 0.4 eV and the anion's p down by up to 0.6 in the five where those were compared, while another choice of orbitals often changes a share by 10 to 60% of itself."}, "notes": ["Our DFT code projects the states on free atoms' orbitals, made orthogonal by Löwdin's method, and our own script averages over energy, so counts and shares are approximate.", "A shell's centre is the mean energy of the middle 80% of its filled states, over all its element's atoms, and its marks are the means around their 10% and 90% points. Its count includes its share of the bonds, so a formally empty shell has one too.", "What a shell has below the lowest energy that is counted, as in the 2s bands of N, O and F, is left out, so its count can be short.", "Energies are from the valence-band top, and states are counted down to −12 eV, or −17 for As 4s. A shell may have gaps between its marks, so its centre is a mean and needn't be a level. Weight in a distant band can pull a mark far out, and the centre too.", "The U lowers the filled states of the shell that it acts on and raises the empty ones, so these figures depend on its size.", "The shares of the highest filled and the lowest empty state are means over any states that are degenerate with them. Those within 0.3 eV can differ, since a flatter band nearby can outweigh that state.", "The rest of the states lies in shells that aren't named, such as most elements' outer s, or in no orbital, as between the atoms. Most metals' empty p shells aren't projected on, so their neighbours' counts and shares take in part of that weight.", "The remaining notes are on the crystal's structure and ground state.", "In our tests on oxides, the gap in r²SCAN with a U missed measured ones by 0.5 eV on average, and was about as often too wide as too narrow.", "r²SCAN+U can choose the wrong magnetic order, or give one to a crystal that really has none."], "caution": "The crystal's structure or ground state is in some doubt; see the notes after the results.", "values": {"filled_shells": {"Co 3d": {"electrons_per_atom": 7.1, "centre_eV": -2.25, "lower_mark_eV": -4.8, "upper_mark_eV": -0.1}, "V 3d": {"electrons_per_atom": 2.8, "centre_eV": -3.74, "lower_mark_eV": -6.3, "upper_mark_eV": -1.3}, "As 4s": {"electrons_per_atom": 0.6, "centre_eV": -9.43, "lower_mark_eV": -9.7, "upper_mark_eV": -6.5}, "As 4p": {"electrons_per_atom": 1.1, "centre_eV": -5.83, "lower_mark_eV": -6.5, "upper_mark_eV": -3.3}, "O 2p": {"electrons_per_atom": 4.9, "centre_eV": -3.02, "lower_mark_eV": -6.2, "upper_mark_eV": -0.7}}, "shares_within_0.3_eV_of_the_valence_band_top_percent": {"Co 3d": 58, "O 2p": 39, "V 3d": 2, "the rest": 1}, "shares_within_0.3_eV_of_the_conduction_band_bottom_percent": {"V 3d": 74, "O 2p": 16, "As 4s": 4, "Co 3d": 1, "As 4p": 1, "the rest": 3}, "shares_of_the_highest_filled_state_percent": {"Co 3d": 51, "O 2p": 44, "V 3d": 4, "the rest": 1}, "shares_of_the_lowest_empty_state_percent": {"V 3d": 73, "O 2p": 14, "As 4s": 7, "the rest": 6}}, "structure": {"cell": {"a": 4.847, "c": 8.873}, "sites": [["Co", "2b", 0, 0, 0], ["V", "2c", "1/3", "2/3", 0.25], ["As", "2d", "2/3", "1/3", 0.25], ["O", "12i", 0.0071, 0.3657, 0.6365]], "relaxed_in": "r²SCAN+U (U = 2.3 eV on Co and 1 eV on V)", "starting_structure": "a calculated one from the Alexandria database"}, "ground_state": {"method": "r²SCAN+U", "program": "our DFT code", "energy_above_hull_meV_per_atom": 72, "magnetic_order": "antiferromagnetic"}, "notes_on_the_results": {"notes": ["The remaining notes are on the crystal's structure and ground state.", "The electrons with a U may settle in several states, and this is the lowest that a search found in this cell."]}, "run_times": {"this_property": ["Our DFT code, r²SCAN+U single point with density of states (18 atoms, 108 k-points, 1,183-point k-mesh for the density of states, spin-polarised): 49 s on 16 vCPUs (AMD EPYC)."]}}